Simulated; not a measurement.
{"formula": "Ba2(O2)F2", "space_group": "P2_1/c", "property": "effective masses", "method": {"name": "r²SCAN without spin–orbit coupling or phonons, as the bare bands' conductivity masses, averaged over each edge's carriers at 300 K", "program": "The DFT code and BoltzTraP2 26.3.1", "known_error": "We have no test on bands as narrow as its holes', whose masses depend strongly on the functional, and whose real carriers often hop as small polarons, while in our tests the electrons' masses of 12 semiconductors were 8% off HSE06's."}, "notes": ["A carrier's mass is the harmonic mean over directions.", "The distance to the next band is the least at one k-point, among the states within 0.1 eV of the edge.", "Values are capped at 50 mₑ. A heavier mass is only rough, and the interpolation's noise can make it far too light.", "Coordinates of k are in the reciprocal axes of the conventional cell.", "The remaining notes are on the crystal's structure and ground state.", "The gap in r²SCAN is typically 20 to 30% too narrow, by our tests."], "caution": "The crystal's structure or ground state is in some doubt; see the notes after the results.", "structure": {"cell": {"a": 6.522, "b": 5.544, "c": 6.313, "beta": 98.67}, "sites": [["Ba", "4e", 0.248, 0.0101, 0.2773], ["O", "4e", 0.4624, 0.1193, 0.9569], ["F", "4e", 0.0137, 0.747, 0.9984]], "relaxed_in": "r²SCAN", "starting_structure": "a calculated one from the Alexandria database"}, "values": {"electron_mass_mₑ": 1.1, "electron_masses_by_direction_mₑ": {"at 2° from [101]": 0.85, "along b": 1.0, "at 4° from [10−1]": 2.1}, "electron_density_of_states_mass_mₑ": 1.8, "effective_density_of_conduction_states_at_300_K_per_cm3": 6.1e+19, "conduction_bottom_at": "near k = (0, 0.24, 0)", "distance_to_the_next_conduction_band_eV": 0.28, "hole_mass_mₑ": 4.4, "hole_masses_by_direction_mₑ": {"along c": 2.4, "along b": 3.9, "normal to the bc plane": "over 50"}, "hole_density_of_states_mass_mₑ": 6.2, "effective_density_of_valence_states_at_300_K_per_cm3": 3.9e+20, "valence_top_at": "Γ", "distance_to_the_next_valence_band_eV": 0.32}, "ground_state": {"method": "r²SCAN", "program": "dft", "energy_above_hull_meV_per_atom": 94, "magnetic_order": "none"}, "notes_on_the_results": {"notes": ["Holes, whose edge lies at Γ: 2.38 mₑ along c, 3.87 along b and 240 normal to the bc plane, with a harmonic mean of 4.40. Their density-of-states mass, with all bands and valleys, is 6.23 mₑ. At the edge's own wavevector, the next band lies 0.39 eV lower. Among the states within 0.1 eV of the edge, that vertical distance falls to about 0.32 eV.", "The remaining notes are on the crystal's structure and ground state.", "Another structure of this formula, one from OQMD in space group C2/m, lies 76 meV per atom below the crystal."]}, "run_times": {"this_property": ["r²SCAN single point with band energies, 2 runs (12 atoms, 40 k-points): 4 s (bands at 1 k-point) and 10 s (bands at 73 k-points) on 4 vCPUs (AMD EPYC).", "r²SCAN single point with band energies, 4 runs (12 atoms, 40 k-points): from 5 s (bands at 258 k-points) to 8 s (bands at 320 k-points) on 16 vCPUs (AMD EPYC), summing to 26 s.", "BoltzTraP2, band interpolation and Boltzmann transport (12 atoms, 6 bands, 592 irreducible k-points): 6 s on 4 vCPUs (AMD EPYC).", "Together these used 8.3 vCPU-minutes."]}}